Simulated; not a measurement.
{"formula": "Ba2NiO4", "space_group": "I4/mmm", "property": "magnetic ground state among collinear orders", "method": {"name": "r²SCAN+U (U = 2.4 eV on Ni)", "program": "dft", "known_error": "On oxides and halides with a U in our tests, it told rightly whether a magnet has a net moment or is an antiferromagnet in 158 of 184, missed measured ordered moments by 0.3 μB on average, and gave an order to 10 of 11 that really have none. Its competing phases and elements may have used one too. Put on one zero, their energies agreed within 0.13 meV per atom in nine of ten, but about one magnetic run in fifty ended in another state."}, "notes": ["The moments are spins alone, and a site's is that within a sphere whose radius is about 0.4 of its atom's shortest bond.", "A label such as O1 counts that element's sites, in the structure's order.", "The polarisation is averaged over about 0.1 eV."], "caution": "Some of these results are doubtful; see the notes after them.", "structure": {"cell": {"a": 3.988, "c": 13.015}, "sites": [["Ba", "4e", 0, 0, 0.3586], ["Ni", "2a", 0, 0, 0], ["O", "4c", 0, 0.5, 0], ["O", "4e", 0, 0, 0.1478]], "relaxed_in": "r²SCAN+U (U = 2.4 eV on Ni)", "starting_structure": "a calculated one from the Alexandria database"}, "values": {"magnetic_order": "ferrimagnetic", "kind_of_order_is_decided_in_this_method": true, "net_moment_μB_per_formula_unit": 0.0, "site_moments_μB": {"Ni": 1.03, "O1": -0.28, "O2": -0.24}, "spin_polarisation_at_fermi_level_percent": 100, "whole_band_gap_of_the_insulating_spin_eV": 2.0, "list_of_orders": [{"order": "parallel spins on Ni", "energy_meV_per_magnetic_atom": 0}, {"order": "spins opposed in none of the Ni–Ni pairs at 3.99 Å and half at 7.09 Å", "energy_meV_per_magnetic_atom": 6.7}, {"order": "spins opposed in none of the Ni–Ni pairs at 3.99 Å and all at 7.09 Å", "energy_meV_per_magnetic_atom": 15.0}, {"order": "spins opposed in half of the Ni–Ni pairs at 3.99 Å and half at 7.09 Å", "energy_meV_per_magnetic_atom": 181}, {"order": "spins opposed in all of the Ni–Ni pairs at 3.99 Å and half at 7.09 Å (0.7 μB on Ni)", "energy_meV_per_magnetic_atom": 288}]}, "ground_state": {"method": "r²SCAN+U", "program": "dft", "energy_above_hull_meV_per_atom": 64}, "notes_on_the_results": {"notes": ["By their coarse meshes of k-points, the list's energies can be several meV off.", "The pairs that O bridges at over 140° are Ni–O–Ni at 3.99 Å (180°). The sites' moments are cancelled by an opposed spin that is spread over the other atoms and between them.", "This is the lowest state found from ten collinear starts. The list's distances and energies, per Ni, are from rougher runs with fewer k-points, on the structure relaxed from parallel spins. With the full k-points, and relaxed only where that promised a gain, the best other state of short period whose large spins aren't parallel lies 15.6 meV per Ni higher. An order that turns over less often, as with two layers up and two down, lies closer to parallel spins, at +7.4 meV per Ni with the full k-points, but isn't counted as the best other state. The list leaves out the state without moments, which lies at +345.", "The electrons with a U may settle in several states, and this is the lowest that a search found in this cell.", "It is a half-metal, with its gap in the spin of the negative moments.", "The crystal comes out as a metal with its U, which suits insulators: a U favours moments, and an order of charges or orbitals that would open a gap can be missed."]}}